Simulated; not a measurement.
{"formula": "Bi3Se4", "space_group": "R-3m", "property": "shifts of the vibrations at Γ with pressure", "method": {"name": "harmonic modes at Γ, from force constants by displacements in r²SCAN+rVV10, in cells with 2% less and more volume, with the shape and atoms relaxed", "program": "The DFT code, with our own scripts for the modes and their slopes", "known_error": "In our only test on a metal, Sb, the slope was nearly twice the measured one, while in 14 insulators without moments, half of 62 measured slopes, all under 10 cm⁻¹ per GPa, were met within 0.4."}, "notes": ["A Grüneisen parameter is −d ln ν/d ln V, and a slope is that times the frequency over the bulk modulus, both at zero pressure and 0 K.", "Under 50 cm⁻¹ neither a Grüneisen parameter nor a slope counts as a value, since a small error in the forces can change them much.", "In our tests, two codes' Grüneisen parameters differed by up to 0.15 for lines above 170 cm⁻¹, and mostly by up to 0.4 for those from 90 to 150, and none under 90 was compared. For a line near 90 cm⁻¹ that pressure softens fast, they were −5.9 and −4.4.", "The k-points can move a metal's low modes far: in our tests a denser mesh raised one by half in one metal, and made a large imaginary one real in another.", "Wavevectors q are in the reciprocal axes of the conventional cell.", "The vibrations are calculated without spin–orbit coupling, which can shift them with such heavy atoms."], "caution": "Some of these results are doubtful; see the notes after them.", "values": {"highest_mode_slope_cm-1_per_GPa": 1.1, "highest_mode_gruneisen_parameter": 0.2, "least_gruneisen_parameter_of_modes_from_50_cm-1": null, "modes": [{"frequency_cm-1": 32, "symmetry": "Eg", "allowed_in": "Raman", "gruneisen_parameter": null, "slope_cm-1_per_GPa": null, "kinetic_energy_and_motion": "Bi 84%, Se 16%"}, {"frequency_cm-1": 47, "symmetry": "Eu", "allowed_in": "infrared", "gruneisen_parameter": null, "slope_cm-1_per_GPa": null, "kinetic_energy_and_motion": "Bi 88%"}, {"frequency_cm-1": 49, "symmetry": "A1g", "allowed_in": "Raman", "gruneisen_parameter": null, "slope_cm-1_per_GPa": null, "kinetic_energy_and_motion": "Bi 72%, Se 28%"}, {"frequency_cm-1": 72, "symmetry": "A2u", "allowed_in": "infrared", "gruneisen_parameter": 1.0, "slope_cm-1_per_GPa": 2.3, "kinetic_energy_and_motion": "Bi 74%, Se 26%"}, {"frequency_cm-1": 88, "symmetry": "Eg", "allowed_in": "Raman", "gruneisen_parameter": null, "slope_cm-1_per_GPa": null, "kinetic_energy_and_motion": "Se 88%; stretches Bi–Se"}, {"frequency_cm-1": 92, "symmetry": "Eu", "allowed_in": "infrared", "gruneisen_parameter": 1.9, "slope_cm-1_per_GPa": 5.8, "kinetic_energy_and_motion": "Se 68%, Bi 32%; stretches Bi–Se"}, {"frequency_cm-1": 115, "symmetry": "A2u", "allowed_in": "infrared", "gruneisen_parameter": 1.0, "slope_cm-1_per_GPa": 3.8, "kinetic_energy_and_motion": "Se 66%, Bi 34%; stretches Bi–Se"}, {"frequency_cm-1": 122, "symmetry": "Eu", "allowed_in": "infrared", "gruneisen_parameter": 0.8, "slope_cm-1_per_GPa": 3.2, "kinetic_energy_and_motion": "Se 87%"}, {"frequency_cm-1": 135, "symmetry": "Eg", "allowed_in": "Raman", "gruneisen_parameter": 1.2, "slope_cm-1_per_GPa": 5.1, "kinetic_energy_and_motion": "Se 96%"}, {"frequency_cm-1": 154, "symmetry": "A1g", "allowed_in": "Raman", "gruneisen_parameter": 0.4, "slope_cm-1_per_GPa": 1.9, "kinetic_energy_and_motion": "Se 75%, Bi 25%; stretches Bi–Se"}, {"frequency_cm-1": 156, "symmetry": "A1g", "allowed_in": "Raman", "gruneisen_parameter": 0.5, "slope_cm-1_per_GPa": 2.7, "kinetic_energy_and_motion": "Se 97%"}, {"frequency_cm-1": 159, "symmetry": "A2u", "allowed_in": "infrared", "gruneisen_parameter": 0.2, "slope_cm-1_per_GPa": 1.1, "kinetic_energy_and_motion": "Se 75%, Bi 25%"}], "bulk_modulus_GPa": 31, "percent_change_of_axes_for_1_percent_of_volume": {"a": 0.08, "c": 0.83}}, "structure": {"cell": {"a": 4.325, "c": 37.706}, "sites": [["Bi", "3a", 0, 0, 0], ["Bi", "6c", 0, 0, 0.4281], ["Se", "6c", 0, 0, 0.1313], ["Se", "6c", 0, 0, 0.2905]], "relaxed_in": "r²SCAN+rVV10", "starting_structure": "a calculated one from the Materials Project"}, "ground_state": {"method": "r²SCAN+rVV10", "program": "dft", "energy_above_hull_meV_per_atom": 76, "magnetic_order": "none"}, "notes_on_the_results": {"notes": ["The line at 88 cm⁻¹ moves too unevenly on the two sides to have a single slope. Squeezing and stretching give Grüneisen parameters of 4.11 and 2.22. Any other figure for such a line is the mean of the two sides', and counts as no value.", "If it's really a metal, free electrons largely hide the infrared lines.", "Its harmonic spectrum, by frozen waves, leaves it unsettled whether any mode is imaginary. The lowest came out at 3i cm⁻¹ at q = (1/8, 0, 7/8)."]}, "run_times": {"this_property": ["r²SCAN+rVV10 relaxation in a fixed cell, 5 runs (7 atoms, 432 k-points): from 11 s (1 step) to 21 s (5 steps) on 16 vCPUs (AMD EPYC), summing to 85 s.", "r²SCAN+rVV10 finite-difference Γ-point phonons with their ground state, 3 runs (7 atoms, 432 k-points): 3.2 to 3.8 min each on 16 vCPUs (AMD EPYC), summing to 10 min.", "Together these used 3.1 vCPU-hours."]}}